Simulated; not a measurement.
{"formula": "Li3Mo(PO4)2", "space_group": "C2/m", "property": "band gap", "method": {"name": "HSE06, without phonons or spin–orbit coupling", "program": "dft", "known_error": "In our one test on a magnet of a 4d or 5d metal HSE06's gap was about 2 eV wider than the measured one, and in 44 magnetic insulators of 3d metals it missed by 0.7 eV on average."}, "notes": ["Whether the gap is direct is judged in the zone of the magnetic cell, which is twice as large as the crystal's primitive cell and folds its bands.", "Excitations within a partly filled d shell can absorb light far below this gap.", "An atomic sphere holds only a third to three quarters of a 4d or 5d ion's spin.", "The remaining notes are on the crystal's structure and ground state.", "The gap in r²SCAN+U may be too narrow, but a U on Mo or W can also open a gap in a crystal that is really a metal.", "r²SCAN+U can choose the wrong magnetic order, or give one to a crystal that really has none."], "caution": "Some of these results are doubtful; see the notes after them.", "structure": {"cell": {"a": 8.315, "b": 5.509, "c": 6.153, "beta": 90.15}, "sites": [["Li", "2a", 0, 0, 0], ["Li", "4i", 0.3327, 0, 0.2198], ["Mo", "2c", 0, 0, 0.5], ["P", "4i", 0.3517, 0, 0.7382], ["O", "4i", 0.2425, 0, 0.9327], ["O", "4i", 0.2546, 0, 0.5242], ["O", "8j", 0.0325, 0.2761, 0.2585]], "relaxed_in": "r²SCAN+U (U = 2.7 eV on Mo)", "starting_structure": "a calculated one from the Alexandria database"}, "values": {"band_gap_eV": 4.03, "gap_type": "indirect, but nearly direct", "least_direct_gap_eV": 4.04, "sizes_of_the_largest_moments_within_atomic_spheres_μB": {"Mo": 1.79}}, "ground_state": {"method": "r²SCAN+U", "program": "dft", "energy_above_hull_meV_per_atom": 11, "band_gap_eV": 4.46, "magnetic_order": "antiferromagnetic"}, "notes_on_the_results": {"notes": ["HSE06 can hold up moments and open a false gap in a compound of a 4d or 5d metal that is really a metal, as many ruthenates and molybdates are."]}, "run_times": {"this_property": ["HSE06 single point with band energies (28 atoms, 24 k-points, bands at 8 k-points, spin-polarised): 37 s on 16 vCPUs (AMD EPYC).", "PBEsol+U single point (28 atoms, 12 k-points, spin-polarised): 19 s on 4 vCPUs (Intel Xeon).", "HSE06 single point (28 atoms, 24 k-points, spin-polarised): 70 s on 16 vCPUs (Intel Xeon).", "Together these used 30 vCPU-minutes."]}}